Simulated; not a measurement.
{"formula": "NiSe", "space_group": "P6_3/mmc", "property": "infrared spectrum", "method": {"name": "PBEsol+U (U = 6.2 eV on Ni), from the harmonic vibrations at Γ and the Born charges", "program": "dft", "known_error": "In our tests of r²SCAN on 200 measured infrared and Raman lines of 41 crystals, half of the frequencies were within 1.6% and nine in ten within 7%, soft ones worst, but no intensity was compared with a measurement; none of those tests was in PBEsol+U."}, "notes": ["The lines are at their harmonic, transverse frequencies. Stability away from Γ wasn't calculated. Intensities are areas, averaged over directions and for a mole of the formula as it's written. A relative one has the largest as 100, and is null where symmetry forbids the line. Brackets give the direction of the field that is absorbed. Only the main shares of the kinetic energy are given. A line with no motion named may still stretch bonds.", "The remaining notes are on the crystal's structure and ground state.", "r²SCAN's large moments can open a gap in a chalcogenide or pnictide of Fe, Co or Ni that is really a metal, as FeSe is, though a real gap may also be over twice as wide.", "r²SCAN can choose the wrong magnetic order, or give one to a crystal that really has none."], "values": {"infrared_active_lines": 2, "strongest_line_cm-1": null}, "structure": {"cell": {"a": 3.681, "c": 5.503}, "sites": [["Ni", "2a", 0, 0, 0], ["Se", "2c", "1/3", "2/3", 0.25]], "relaxed_in": "r²SCAN", "starting_structure": "a measured one from the Crystallography Open Database"}, "ground_state": {"method": "r²SCAN", "program": "dft", "energy_above_hull_meV_per_atom": 0, "magnetic_order": "antiferromagnetic"}, "notes_on_the_results": {"notes": ["Perturbation theory here doesn't take r²SCAN with spin, so the crystal was relaxed again in PBEsol+U, with a U of 6.2 eV on Ni. These results are for that crystal, and the structure that is given is the one from which it began. The new cell is 0.9% larger, and its gap on the k-mesh is 0.40 eV. In r²SCAN the gap is only 0.22 eV, under the 0.3 eV that we ask of an infrared spectrum. So the spectrum's numbers are only as calculated, and none but the number of lines counts as a value.", "By symmetry, the optical modes are E2g, seen in Raman spectra alone; A2u + E1u, seen in infrared spectra alone; and B1g + B2u + E2u, seen in neither.", "The Born charges, as means over directions and each element's atoms, are 1.83 for Ni and −1.83 for Se."]}, "run_times": {"this_property": ["PBEsol+U single point, 14 runs (4 atoms, spin-polarised): from 2 s (100 k-points, light settings) to 16 s (800 k-points) on 4 vCPUs, summing to 1.7 min.", "PBEsol+U search for the lowest filling of the orbitals, 2 runs (4 atoms, 48 k-points, spin-polarised, light settings): 2 to 3 s each on 4 vCPUs.", "PBEsol+U relaxation (4 atoms, 384 k-points, spin-polarised, 4 steps): 18 s on 4 vCPUs (AMD EPYC).", "PBEsol+U single point with band energies, 3 runs (4 atoms, 700 k-points, spin-polarised): from 16 s (bands at 51 k-points) to 26 s (bands at 256 k-points) on 4 vCPUs (Intel Xeon), summing to 60 s.", "PBEsol+U DFPT Γ-point phonons, permittivity and Born charges with their ground state (4 atoms, 486 k-points, 600-point k-mesh for the field's response in a reduced basis, spin-polarised): 4.4 min on 16 vCPUs (Intel Xeon).", "Together these used 82 vCPU-minutes."]}}